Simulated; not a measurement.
{"formula": "Cs2Hg3F8", "space_group": "C2/m", "property": "relaxed structure and formation energy", "method": {"name": "r²SCAN", "program": "our DFT code", "known_error": "On oxides and halides in our tests, it missed measured formation enthalpies by 0.07 eV per atom and volumes by 1% on average. Its competing phases and elements may have used any of our builds. Put on one zero, their energies agreed within 0.13 meV per atom in nine of ten, but about one magnetic run in fifty ended in another state."}, "notes": ["A learned potential took the relaxation's first steps, and DFT finished it. No distortion of lower symmetry was looked for, except any that an order of spins or orbitals brings, so the crystal may be unstable against one.", "The values with spin–orbit coupling rest on a further run, with no atom moved. All the others leave it out. In our tests on six compounds, our DFT code and VASP differed by 0.01 eV per atom on average in the coupling's effect on the formation energy.", "The hull is built from a list of measured and predicted phases of these elements, in the same method. Most of those were relaxed by a learned potential and then loosely by DFT, which in a few left the potential's cell as it was.", "A label such as Hg1 counts that element's sites, in the structure's order.", "The formation energy is relative to bcc Cs, solid Hg and F₂ molecules.", "Our list of phases has no other structure of this formula, so none was compared.", "The gap of a halide in r²SCAN is typically 25 to 35% too narrow, by our tests.", "With spin–orbit coupling a gap in r²SCAN is usually too narrow, so it needn't be nearer the real one than the gap without."], "structure": {"cell": {"a": 13.706, "b": 7.27, "c": 6.132, "beta": 109.76}, "sites": [["Cs", "4i", 0.281, 0, 0.828], ["Hg", "2a", 0, 0, 0], ["Hg", "4h", 0, 0.2567, 0.5], ["F", "4i", 0.089, 0, 0.408], ["F", "4i", 0.3923, 0, 0.4919], ["F", "8j", 0.0942, 0.2105, 0.881]], "relaxed_in": "r²SCAN", "before_relaxation": {"source": "a calculated one from the Alexandria database", "space_group": "C2/m", "cell": {"a": 13.802, "b": 7.374, "c": 6.284, "beta": 110.04}, "sites": [["Cs", "4i", 0.2823, 0, 0.8277], ["Hg", "2a", 0, 0, 0], ["Hg", "4h", 0, 0.2562, 0.5], ["F", "4i", 0.0902, 0, 0.4097], ["F", "4i", 0.3931, 0, 0.5031], ["F", "8j", 0.0945, 0.2113, 0.8828]]}}, "values": {"formation_energy_eV_per_atom": -2.016, "energy_above_hull_meV_per_atom": 51, "cohesive_energy_eV_per_atom": 2.77, "band_gap_eV": 2.52, "gap_is_direct": false, "least_direct_gap_eV": 2.7, "density_g_per_cm3": 5.89, "volume_Å3_per_atom": 22.12, "magnetic_order": "none", "formation_energy_with_spin_orbit_eV_per_atom": -2.002, "band_gap_with_spin_orbit_eV": 2.41, "least_direct_gap_with_spin_orbit_eV": 2.57, "dimensions_of_bonding": 3, "is_polar": false, "nearest_neighbours_Å": {"Hg–F": 2.28, "Cs–F": 2.91}, "neighbours": {"Cs": "6 F at 2.91 to 3.09 Å [distorted CsF₆ trigonal prism; 1 more F at 3.83 Å]", "Hg1": "6 F (4 at 2.28 and 2 at 2.38 Å) [HgF₆ octahedron, angles 79 to 101°]", "Hg2": "6 F (2 at 2.28, 2 at 2.29 and 2 at 2.40 Å) [HgF₆ octahedron, angles 78 to 106°]", "F1": "3 Hg (1 at 2.38 and 2 at 2.40 Å) and 1 Cs at 3.00 Å", "F2": "2 Hg at 2.29 Å (101° apart) and 1 Cs at 2.95 Å", "F3": "2 Hg at 2.28 Å (104° apart) and 2 Cs at 2.91 and 3.09 Å"}, "shortest_distances_of_other_pairs_Å": {"Hg–Hg": 3.54}, "lowest_mixture_of_other_formulas": [{"formula": "CsHgF3", "space_group": "Pm-3m", "share_of_atoms": 0.769, "formation_energy_eV_per_atom": -2.203, "structure_is_from": "the Materials Project"}, {"formula": "HgF2", "space_group": "Fm-3m", "share_of_atoms": 0.231, "formation_energy_eV_per_atom": -1.614, "structure_is_from": "the Materials Project"}], "energy_above_that_mixture_meV_per_atom": 51}, "notes_on_the_results": {"notes": ["Through its 6 F, each Hg shares edges with 4 Hg. That count leaves out Cs.", "The relaxed crystal is itself among the listed phases, one from Alexandria.", "No moments survive from a start with parallel spins.", "The band gap is indirect, from the zone-boundary point k = (0, 0, 0.5) to Γ. The least direct gap lies at Γ. Here k is in the reciprocal axes of the conventional cell."]}, "run_times": {"relaxation_and_ground_state": ["The learned potential PET-MAD, first guess at the structure, which DFT may not use (13 atoms): 17 s on 4 vCPUs (AMD EPYC).", "Our DFT code, r²SCAN single point, 3 runs (13 atoms): from 8 s (24 k-points) to 27 s (135 k-points) on 4 vCPUs (Intel Xeon), summing to 52 s.", "Our DFT code, r²SCAN relaxation (13 atoms, 32 k-points, 4 steps): 20 s on 4 vCPUs (Intel Xeon).", "Our DFT code, r²SCAN single point with band energies (13 atoms, 32 k-points, bands at 76 k-points): 8 s on 16 vCPUs (Intel Xeon).", "Our DFT code, r²SCAN single point with band energies (13 atoms, 32 k-points, bands at 16 k-points): 13 s on 4 vCPUs (Intel Xeon).", "Our DFT code, r²SCAN+SOC single point with band energies, 2 runs (13 atoms, 24 k-points): 14 s (bands at 11 k-points) and 23 s (with a search for the band edges over many further k-points) on 16 vCPUs (Intel Xeon).", "Together these used 19 vCPU-minutes."]}}